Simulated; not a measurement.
{"formula": "PbInAlCl6", "space_group": "P312", "property": "spin–orbit splittings at the band edges", "method": {"name": "r²SCAN with spin–orbit coupling", "program": "dft", "known_error": "In our tests on 11 semiconductors with no atom heavier than tellurium, r²SCAN's split-off energies were typically 5% under the measured ones (in Carrier and Wei, arXiv:cond-mat/0403409), while its gaps are usually too narrow, and its spin splittings have had only one test against measurement (Sakano et al., arXiv:1205.3005)."}, "notes": ["The bands, and so the gap, were made self-consistent with spin–orbit coupling, with no atom moved.", "Coordinates of k are in the reciprocal axes of the conventional cell.", "The remaining notes are on the crystal's structure and ground state.", "Without spin–orbit coupling, the gap in r²SCAN+rVV10 of a halide of Tl or Pb is typically about 10% too narrow.", "With spin–orbit coupling a gap in r²SCAN+rVV10 is usually too narrow, so it needn't be nearer the real one than the gap without."], "values": {"r²SCAN_gap_without_the_coupling_eV": 3.48, "r²SCAN_gap_with_the_coupling_eV": 2.91, "valence_top_at": "near k = (0.33, 0.33, 0.17)", "conduction_bottom_at": "near k = (0.67, −0.33, 0.12)", "valence_spin_splitting_meV": 3, "conduction_spin_splitting_meV": 290}, "structure": {"cell": {"a": 6.95, "c": 6.317}, "sites": [["Pb", "1a", 0, 0, 0], ["In", "1d", "1/3", "2/3", 0.5], ["Al", "1e", "2/3", "1/3", 0], ["Cl", "6l", 0.3914, 0.0645, 0.7816]], "relaxed_in": "r²SCAN+rVV10", "starting_structure": "a calculated one from the Alexandria database"}, "ground_state": {"method": "r²SCAN+rVV10", "program": "dft", "energy_above_hull_meV_per_atom": 95, "magnetic_order": "none"}, "notes_on_the_results": {"notes": ["Without the coupling, the conduction edge at Γ has three levels within 1.43 eV. With it, the second pair of levels there lies 1.40 eV higher than the first, and the third 1.98 eV higher. The closest fit to one threefold level has a split-off energy of 1.06 eV. That doesn't count as a value, since levels so far apart may be unrelated, and fit by chance.", "Without the coupling, the valence edge isn't a threefold level that lies clear of the other bands, so it gets no split-off energy.", "Spins at the valence edge: the band's two branches lie 2.6 meV apart. The edge is a valley away from the k-points at which time reversal makes them meet, so it has no linear coefficient.", "Spins at the conduction edge: the band's two branches lie 287 meV apart, with their spins along [0 0 1]. The edge is a valley away from the k-points at which time reversal makes them meet, so it has no linear coefficient. Of such points the band comes nearest to the edge at Γ, 127 meV higher, near which its branches part by 2αk, with α of 0.08 eV Å across [0 0 1] and 0.06 along it."]}, "run_times": {"this_property": ["r²SCAN single point, 2 runs (9 atoms): 17 s (150 k-points) and 18 s (4×4×4 k-mesh) on 4 vCPUs (Intel Xeon).", "r²SCAN single point with band energies, 2 runs (9 atoms, 4×4×4 k-mesh): 20 s (bands at 11 k-points) and 35 s (bands at 49 k-points) on 4 vCPUs (Intel Xeon).", "r²SCAN+SOC single point with band energies (9 atoms, 4×4×4 k-mesh, with a search for the band edges over many further k-points): 29 s on 16 vCPUs (Intel Xeon).", "Together these used 14 vCPU-minutes."]}}